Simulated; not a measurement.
{"formula": "LaAu(CO3)2", "space_group": "C2/c", "property": "spin–orbit splittings at the band edges", "method": {"name": "r²SCAN with spin–orbit coupling", "program": "dft", "known_error": "In our tests on 11 semiconductors with no atom heavier than tellurium, r²SCAN's split-off energies were typically 5% under the measured ones (in Carrier and Wei, arXiv:cond-mat/0403409), while its gaps are usually too narrow, and its spin splittings have had only one test against measurement (Sakano et al., arXiv:1205.3005)."}, "notes": ["The bands, and so the gap, were made self-consistent with spin–orbit coupling, with no atom moved.", "The crystal has an inversion, which with time reversal keeps every level twofold, so no band's spins are split.", "Coordinates of k are in the reciprocal axes of the conventional cell.", "The remaining notes are on the crystal's structure and ground state.", "In our tests on compounds of Rh, Ir, Pd, Pt or Au with oxygen or a halogen, the gap in r²SCAN was typically 30 to 50% narrower than HSE06's, which may itself be too wide.", "With spin–orbit coupling a gap in r²SCAN is usually too narrow, so it needn't be nearer the real one than the gap without."], "structure": {"cell": {"a": 9.75, "b": 9.218, "c": 7.805, "beta": 124.48}, "sites": [["La", "4e", 0, 0.0831, 0.25], ["Au", "4e", 0, 0.5907, 0.25], ["C", "8f", 0.24, 0.3646, 0.205], ["O", "8f", 0.1239, 0.0923, 0.6278], ["O", "8f", 0.1446, 0.2748, 0.2062], ["O", "8f", 0.2141, 0.4241, 0.0366]], "relaxed_in": "r²SCAN", "starting_structure": "a calculated one from the Alexandria database"}, "values": {"r²SCAN_gap_without_the_coupling_eV": 4.22, "r²SCAN_gap_with_the_coupling_eV": 4.02, "valence_top_at": "zone-boundary point k = (0, 1, 0)", "conduction_bottom_at": "Γ", "valence_spin_splitting_meV": 0, "valence_spin_splitting_coefficient_α_eV_Å": 0, "conduction_spin_splitting_meV": 0, "conduction_spin_splitting_coefficient_α_eV_Å": 0}, "ground_state": {"method": "r²SCAN", "program": "dft", "energy_above_hull_meV_per_atom": 64, "magnetic_order": "none"}, "notes_on_the_results": {"notes": ["Without the coupling, neither edge is a threefold level that lies clear of the other bands, so no split-off energy is given."]}, "run_times": {"this_property": ["r²SCAN+SOC single point with band energies (20 atoms, 32 k-points, with a search for the band edges over many further k-points): 20 s on 16 vCPUs (AMD EPYC)."]}}